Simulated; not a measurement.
{"formula": "SrRh3Si2", "space_group": "P6/mmm", "property": "relaxed structure and formation energy", "method": {"name": "r²SCAN", "program": "dft", "known_error": "On alloys and other crystals with few anions or none in our tests, it missed measured formation enthalpies by 0.05 eV per atom and volumes by 1.5% on average. Its competing phases and elements may have used one too. Put on one zero, their energies agreed within 0.13 meV per atom in nine of ten, but about one magnetic run in fifty ended in another state."}, "notes": ["A learned potential took the relaxation's first steps, and DFT finished it. No distortion of lower symmetry was looked for, except any that an order of spins or orbitals brings, so the crystal may be unstable against one.", "The hull is built from a list of measured and predicted phases of these elements, in the same method. Most of those were relaxed by a learned potential and then loosely by DFT, which in a few left the potential's cell as it was.", "In our tests the cohesive energies of 22 transition metals missed by 0.4 eV per atom on average, and a compound carries its elements' errors in proportion.", "The states at the Fermi level are averaged over about 0.1 eV.", "The formation energy is relative to fcc Sr (ferromagnetic in r²SCAN, unlike the real metal; the moments lower that metal by about 8 meV per Sr atom), fcc Rh and diamond Si."], "structure": {"cell": {"a": 5.71, "c": 3.54}, "sites": [["Sr", "1a", 0, 0, 0], ["Rh", "3g", 0.5, 0, 0.5], ["Si", "2c", "1/3", "2/3", 0]], "relaxed_in": "r²SCAN", "before_relaxation": {"source": "a calculated one from the Alexandria database", "space_group": "P6/mmm", "cell": {"a": 5.731, "c": 3.588}, "sites": [["Sr", "1a", 0, 0, 0], ["Rh", "3g", 0.5, 0, 0.5], ["Si", "2c", "1/3", "2/3", 0]]}}, "values": {"formation_energy_eV_per_atom": -0.93, "energy_above_hull_meV_per_atom": 24, "cohesive_energy_eV_per_atom": 5.51, "band_gap_eV": 0.0, "states_at_fermi_level_per_eV_per_atom": 0.3, "unenhanced_sommerfeld_coefficient_mJ_per_K2_per_mol_of_atoms": 0.7, "density_g_per_cm3": 7.52, "volume_Å3_per_atom": 16.66, "magnetic_order": "none", "dimensions_of_bonding": 3, "is_polar": false, "nearest_neighbours_Å": {"Rh–Si": 2.42, "Sr–Si": 3.3}, "neighbours": {"Sr": "6 Si at 3.30 Å, 12 Rh at 3.36 Å and 2 Sr at 3.54 Å", "Rh": "4 Si at 2.42 Å, 4 Rh at 2.86 Å and 4 Sr at 3.36 Å", "Si": "6 Rh at 2.42 Å, 3 Sr at 3.30 Å and 3 Si at 3.30 Å"}, "lowest_mixture_of_other_formulas": [{"formula": "Sr2Rh12Si7", "space_group": "P-6", "share_of_atoms": 0.389, "formation_energy_eV_per_atom": -0.875, "structure_is_from": "Alexandria"}, {"formula": "Sr4Rh9Si5", "space_group": "R-3m", "share_of_atoms": 0.333, "formation_energy_eV_per_atom": -0.829, "structure_is_by_analogy": true}, {"formula": "SrRh2Si2", "space_group": "I4/mmm", "share_of_atoms": 0.278, "formation_energy_eV_per_atom": -0.983, "structure_is_by_analogy": true}], "energy_above_that_mixture_meV_per_atom": -41}, "notes_on_the_results": {"notes": ["The crystal lies 24 meV per atom above another structure of this formula, one from our own calculations in space group Imma. That structure has a formation energy of −0.954 eV per atom and 16.5 Å³ per atom, and is listed with 12 atoms in its primitive cell. On its own mesh of k-points, that structure's gap is zero in r²SCAN.", "The relaxed crystal is itself among the listed phases, one from Alexandria.", "No lower state came from starting with parallel spins."]}, "run_times": {"relaxation_and_ground_state": ["The learned potential PET-MAD, first guess at the structure, which DFT may not use (6 atoms): 10 s on 4 vCPUs (Intel Xeon).", "r²SCAN single point, 5 runs (6 atoms): from 7 s (112 k-points, spin-polarised) to 13 s (1,134 k-points) on 4 vCPUs (AMD EPYC), summing to 46 s.", "r²SCAN relaxation (6 atoms, 539 k-points, 6 steps): 14 s on 4 vCPUs (AMD EPYC).", "r²SCAN relaxation (6 atoms, 1,134 k-points, 4 steps): 8 s on 16 vCPUs (AMD EPYC).", "r²SCAN single point with band energies (6 atoms, 539 k-points, bands at 204 k-points): 10 s on 4 vCPUs (AMD EPYC).", "Together these used 7.5 vCPU-minutes."]}}